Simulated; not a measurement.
{"formula": "Sr2Pd3AuGe4", "space_group": "P-4m2", "property": "Mössbauer parameters", "of": {"nucleus": "197Au"}, "method": {"name": "r²SCAN", "program": "dft", "known_error": "Those of linear gold(I) were 11 to 38% too small, and those of square-planar gold(III) up to 1.9 mm/s off, most of all where the measured one is near zero."}, "notes": ["Spin–orbit coupling is left out, which can move the gradients at and beside Au. In our tests it moved some heavy elements' by next to nothing, and Bi's in Bi₂Se₃ by over half.", "The line was fitted to shifts from −1.47 to +2.45 mm/s, so one outside that range may be further off."], "values": {"sites": {"Au": {"isomer_shift_mm_per_s": null, "quadrupole_splitting_mm_per_s": 0.77, "Vzz_1e21_V_per_m2": 7.27, "asymmetry": 0, "Vzz_axis": "along c"}}}, "structure": {"cell": {"a": 4.433, "c": 10.251}, "sites": [["Sr", "2g", 0, 0.5, 0.2538], ["Pd", "1a", 0, 0, 0], ["Pd", "2g", 0, 0.5, 0.6228], ["Au", "1b", 0.5, 0.5, 0], ["Ge", "1c", 0.5, 0.5, 0.5], ["Ge", "1d", 0, 0, 0.5], ["Ge", "2g", 0, 0.5, 0.8693]], "relaxed_in": "r²SCAN", "starting_structure": "a calculated one from the Alexandria database"}, "ground_state": {"method": "r²SCAN", "program": "dft", "energy_above_hull_meV_per_atom": 24, "magnetic_order": "none"}, "notes_on_the_results": {"notes": ["The parameters are for atoms at rest. Velocities are for the γ ray of 77.3 keV. The splitting has the sign of eQVzz, for the ground level's tabulated quadrupole moment Q of +547 mb (Stone, IAEA, INDC(NDS)-0833, 2021).", "At Au the isomer shift comes out as +3.12 mm/s.", "At Au, a coarser mesh of k-points changes the quadrupole splitting by 0.04 mm/s.", "By Löwdin's projections in the DFT code, Au's d orbitals hold 9.56 electrons, and dxy + dx²−y² − (dxz + dyz)/2 − dz² is −0.01, with z along the axis of Vzz. These counts move charge from anions to cations, so they compare only between sites with like neighbours, and to about 0.03 electron. A positive imbalance makes Vzz more positive, but uneven p orbitals, which aren't counted, often outweigh it.", "The isomer shift is against a source in Pt, from the density at the nucleus by a straight line that is fitted to the measured shifts of 12 sites. It misses those by nearly a fifth of their range, so the shift isn't given as a value."]}, "run_times": {"this_property": ["r²SCAN single point with electric field gradients (10 atoms, 1,960 k-points): 95 s on 4 vCPUs (Intel Xeon).", "r²SCAN single point with electric field gradients on a coarser k-mesh as a check (10 atoms, 968 k-points): 58 s on 4 vCPUs (Intel Xeon).", "r²SCAN single point (10 atoms, 432 k-points): 45 s on 4 vCPUs (AMD EPYC).", "Together these used 13 vCPU-minutes."]}}